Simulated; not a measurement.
{"formula": "HfTi2NiPd3As4", "space_group": "Pm", "property": "Bader charges", "method": {"name": "r²SCAN, with Bader's analysis of the density", "program": "our DFT code", "known_error": "In our tests on over 100 crystals, our DFT code's and VASP's mean charges of an element differed by 0.01 e in the median, and by about 0.3 e at most, in perchlorates, where our DFT code's match a calculation with all the electrons."}, "notes": ["Sites are numbered by element in the order of the structure's list, and are given only where an element's atoms differ by 0.05 e or more.", "A Bader charge is not an oxidation state: in a salt it's usually smaller, and in an alloy it also counts how the atoms share the space.", "Our own script averages the atoms' charges, and gives any maximum of the density on a bond between two like atoms of a non-metal or metalloid to those atoms.", "Electrons between the atoms, as in an electride, count as an atom's unless the density has a maximum there.", "The values leave out spin–orbit coupling."], "structure": {"cell": {"a": 6.344, "b": 3.818, "c": 7.488, "beta": 90.5}, "sites": [["Hf", "1a", 0, 0, 0], ["Ti", "1b", 0.0796, 0.5, 0.3708], ["Ti", "1b", 0.5754, 0.5, 0.5088], ["Ni", "1b", 0.6903, 0.5, 0.1335], ["Pd", "1a", 0.4018, 0, 0.2463], ["Pd", "1a", 0.8898, 0, 0.6272], ["Pd", "1b", 0.1711, 0.5, 0.7478], ["As", "1a", 0.307, 0, 0.5651], ["As", "1a", 0.7928, 0, 0.3089], ["As", "1b", 0.2988, 0.5, 0.0622], ["As", "1b", 0.744, 0.5, 0.8217]], "relaxed_in": "r²SCAN", "starting_structure": "a calculated one from the Open Quantum Materials Database"}, "values": {"mean_charges_e": {"Hf": 1.75, "Ti": 1.46, "Ni": -0.1, "Pd": -0.49, "As": -0.78}, "charges_of_unlike_sites_e": {"Pd1": -0.52, "Pd2": -0.52, "Pd3": -0.42, "As1": -0.74, "As2": -1.03, "As3": -0.72, "As4": -0.62}, "mean_basin_volumes_Å3": {"Hf": 13.5, "Ti": 10.6, "Ni": 13.3, "Pd": 17.5, "As": 20.2}}, "ground_state": {"method": "r²SCAN", "program": "our DFT code", "energy_above_hull_meV_per_atom": 36, "magnetic_order": "none"}, "run_times": {"this_property": ["Our DFT code, r²SCAN single point with Bader charges (11 atoms, 480 k-points): 47 s on 16 vCPUs (AMD EPYC)."]}}